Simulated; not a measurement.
{"formula": "Ni2GeSi", "space_group": "P2_1/m", "property": "surface energy and work function", "of": {"face": "(1 0 0)", "terminations": ["half a plane of Ge, with Ni at 0.92 Å beneath it as cut", "half a plane of Ge, with Si at 0.67 Å beneath it as cut"]}, "method": {"name": "r²SCAN on a slab", "program": "dft", "known_error": "In our r²SCAN tests, work functions were 0.2 eV too low on average and up to 0.7 (37 faces of 16 crystals), and five elements' mean surface energies within 21% of measurement; compounds' are untested."}, "notes": ["The slab has no spin, so any moment that Ni would take up at the face is left out.", "The surface stress is rough: in our test on one face of a metal, it went from 0.8 to 1.9 N/m with the mesh and the thickness.", "The cut leaves half of one plane on each side, and a face that ends in a whole plane can have very different values.", "The cut breaks 15.5 Ni–Ge (2.33 to 2.50 Å), 15.5 Ni–Si (2.26 to 2.40 Å), 10.3 Ni–Ni (2.64 to 2.74 Å) and 5.2 Ge–Ge (2.77 Å) bonds per nm², for the two new faces together.", "The slab's two sides differ, so its energy and stress are their means, and any pair of numbers is in the order of the terminations.", "The slab is bare and stoichiometric. A learned potential (PET-OMat) chose its cut and starting positions, from which r²SCAN relaxed it, with its middle held. A reconstruction may have been missed, and no other thickness was tried."], "caution": "Some of these results are doubtful; see the notes after them.", "values": {"mean_surface_energy_J_per_m2": 2.01, "work_function_eV": [4.78, 4.85], "mean_tensile_surface_stress_averaged_over_directions_N_per_m": 2.7, "outer_atoms_move_out_from_slab_middle_A": [{"Ge": 0.04}, {"Ge": 0.13}]}, "structure": {"cell": {"a": 5.214, "b": 3.381, "c": 5.72, "beta": 90.08}, "sites": [["Ni", "2e", 0.001, 0.25, 0.2977], ["Ni", "2e", 0.5109, 0.25, 0.1806], ["Ge", "2e", 0.6874, 0.25, 0.588], ["Si", "2e", 0.1834, 0.25, 0.9211]], "relaxed_in": "r²SCAN", "starting_structure": "an ordered model of a disordered alloy, made by putting other elements into a structure from the Materials Project or the Crystallography Open Database and relaxing it with the learned potential PET-OMat", "slab": {"atoms": 48, "thickness_A": 15.6, "surface_cell": {"a": 6.64, "b": 6.64, "gamma": 61.2}}}, "ground_state": {"method": "r²SCAN", "program": "dft", "energy_above_hull_meV_per_atom": 33, "magnetic_order": "none"}, "notes_on_the_results": {"notes": ["Relaxing forms new Ni–Ge bonds of 2.47 Å in place of severed ones.", "It moves Ge atoms by up to 1.1 Å, so the values are of a face that has rearranged, and may no longer end as it was cut.", "Another cut of this face gives 2.13 J/m², as the mean of its two sides.", "Another cut of this face gives 2.13 J/m²."]}, "run_times": {"this_property": ["The learned potential PET-OMat, first guess at the structure, which DFT may not use (8 atoms): 8 s on 4 vCPUs (Intel Xeon).", "The learned potential PET-OMat, screening and relaxations of candidate slabs, 3 runs (at most 112 atoms): from 53 s (1 face) to 4.3 min (14 faces) on 16 vCPUs (Intel Xeon), summing to 6.1 min.", "r²SCAN relaxation in a fixed cell, 5 runs (cell with vacuum): from 19 s (24 atoms, 55 k-points, 5 steps) to 89 s (48 atoms, 36 k-points, 6 steps) on 16 vCPUs (AMD EPYC), summing to 4.3 min.", "r²SCAN single point, 9 runs: from 14 s (8 atoms, 1,904 k-points) to 1.8 min (48 atoms, 81 k-points, cell with vacuum) on 16 vCPUs (AMD EPYC), summing to 6.9 min.", "Together these used 4.6 vCPU-hours.", "These runs were for 5 cuts of its faces together."]}}